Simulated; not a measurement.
{"step": "CHCHCCCH* → CHCCCH* + CH*", "face": "IrSi(011)", "about": "Part of a network of reactions for the thermal atomic layer deposition of IrSi on itself. The slab was cut from the crystal at rev-vdW-DF2's lattice (a = 5.556, b = 3.295, c = 6.265 Å), and is 7.4 Å thick, with its lowest 50% of atoms held and Si outermost. In rev-vdW-DF2 it had the lowest surface energy, by only 1 to 3%, of 38 endings of 9 low-index faces that aren't polar, each in its smallest cell, at chemical potentials midway between those of the film's equilibria with its two neighbouring solids. In rev-vdW-DF2's tests of this slab with Cl, CO and an adatom, a finer k-mesh than the energies' moved an energy of adsorption by up to 0.03 eV (1.6%), and more held layers by 0.07 eV (4.1%), where the percentages are of those energies' mean size.", "method": "Plane-wave PAW DFT in our DFT code. rev-vdW-DF2 made the structures and vibrations, from starts that learned potentials proposed, and r²SCAN+rVV10, optB88-vdW and RPBE are single points on those structures. optB88-vdW is close kin to rev-vdW-DF2, so their agreement shows little, and RPBE has no dispersion, so it binds large fragments too weakly. A star marks what is adsorbed. Each fragment is alone in its cell on a clean face, where a film that grows is crowded and rough. Energies are electronic, with no zero-point energy unless they say so. The slab is Ir48Si48, with its lowest 48 atoms held, in a cell of 1.57 nm² by 22.5 Å, with a dipole correction. Its k-mesh is 2×2 shifted for structures and 2×2 shifted for energies, which are extrapolated from a Gaussian smearing of 0.2 eV. Each energy had a search for lower electronic states. rev-vdW-DF2's also tested for a magnet, and the other methods have spin only where it found one. Wavenumbers are with the slab held still, so by the reduced mass the stretch of a bond to one of its atoms is too low, by up to about half where that atom is much the lighter. Reactants and products are each at their lowest found, and apart, from runs that aren't among those timed here. Atoms count as bonded within 1.22 times the sum of their covalent radii plus 0.1 Å, and hollows of different stacking aren't told apart.", "search": "The learned potential PET-MAD began 18 scans and 40 guesses with the bonds half made, and refined the lowest, which it also tried at 24 other places. Another learned potential climbed from 32 copies of the lowest tops. DFT tried 4 of the lowest paths, and a lower one may exist. Moves between sites and conformers are taken to be faster than the step. One calculator jumped between all these structures, which is the likely cause of any warning on its trajectory's energy.", "known_errors": ["Against 15 barriers of small molecules on Ru, Rh, Ir and NiAl, derived from measurements (three are those of functionals that match molecular beams, one of them RPBE), the mean absolute error was 0.41 eV (46% of the mean size) in rev-vdW-DF2, 0.50 (55%) in r²SCAN+rVV10, 0.35 (39%) in optB88-vdW and 0.16 (18%) in RPBE. On average rev-vdW-DF2 put the 7 from the gas 0.56 eV (77%) too low, the 5 splittings on the surface 0.29 eV (31%) too low and the 3 recombinations 0.28 eV (22%) too high. In rev-vdW-DF2, 29 differences between them of over 0.2 eV (0.87 on average) were 58% off, and 86% had the right sign. So rev-vdW-DF2 missed our pass mark (0.2 eV and 25%, with differences under 50% off and 85% right in sign). RPBE met it. Trends between faces are barely tested. No measured case had a halogen, a precursor or a large ligand, or was on Mo or a silicide.", "A random 162 steps were searched again on PET-MAD alone, about three times as hard and from another seed. In rev-vdW-DF2 its top was over 0.1 eV lower (about 14% of a typical barrier) in 24, and that much higher in 11. Only 10 of the lower ones were converged saddles that lead to the products, and those were at most 0.5 eV lower.", "As a test of the program alone, VASP made r²SCAN+rVV10 single points on the same structures for 1099 steps of smaller fragments without spin. Its barriers differed from our DFT code's by a mean 0.004 eV (0.6% of their mean size), and by at most 0.03."], "outcome": "The top is a saddle that was converged on DFT's forces, with a negative curvature along its mode. DFT relaxations from its two sides gave the structures before and after it. Those could stop at 0.05 eV/Å, so either may be a shelf and no true minimum.", "top_above_the_reactants_eV": {"rev-vdW-DF2": 1.74, "r²SCAN+rVV10": 1.83, "optB88-vdW": 1.84, "RPBE": 1.87, "range": "0.13 eV, 7% of their mean size (0.10 eV without RPBE)"}, "reaction_energy_eV": {"rev-vdW-DF2": 1.43, "r²SCAN+rVV10": 1.42, "optB88-vdW": 1.53, "RPBE": 1.56, "range": "0.14 eV, 9% of their mean size (0.11 eV without RPBE)", "signs": "agree"}, "rates": {"about": "By transition-state theory, at kT/h over the highest in free energy of the top and the two sides, with no tunnelling, diffusion or count of equivalent paths. Where two fragments meet, a constant is per site, and is to be multiplied by both coverages. The adsorbate's atoms vibrate harmonically on a rigid slab, with imaginary modes and those under 50 cm⁻¹ raised to that, which understates the entropy of what is loosely bound.", "°C": [200, 300, 400], "forward": {"rev-vdW-DF2_zero_point_change_to_the_top_eV": -0.09, "rev-vdW-DF2_prefactor_over_the_top_at_300_°C_per_s": "2.8e+12", "log10_rate_constant_per_s": {"rev-vdW-DF2": [-5.2, -2.0, 0.1], "r²SCAN+rVV10": [-6.1, -2.8, -0.5], "optB88-vdW": [-6.3, -3.0, -0.6], "RPBE": [-6.6, -3.2, -0.8], "range": [1.4, 1.2, 0.9], "range_without_RPBE": [1.1, 1.0, 0.7]}}, "backward": {"rev-vdW-DF2_zero_point_change_to_the_top_eV": -0.01, "rev-vdW-DF2_prefactor_over_the_top_at_300_°C_per_s": "4.5e+12", "log10_rate_constant_per_s": {"rev-vdW-DF2": [9.5, 10.0, 10.4], "r²SCAN+rVV10": [8.4, 9.2, 9.7], "optB88-vdW": [9.5, 10.0, 10.4], "RPBE": [9.4, 10.0, 10.4], "range": [1.1, 0.8, 0.7], "range_without_RPBE": [1.1, 0.8, 0.7]}}}, "in_rev-vdW-DF2": {"apart": {"CHCHCCCH*": "C to 1 Si (×2); C to 1 Ir and 1 Si; C to 2 Ir", "CH*": "C to 2 Ir and 1 Si", "CHCCCH*": "C to 1 Ir and 1 Si (×2); C to 2 Ir; C to 1 Si"}, "along_the_path": {"before": {"eV_against_the_top_on_the_structures_mesh": -1.06, "parting_C5–C7_Å": 1.53, "bonded": "C to 1 Si (×2); C to 1 Ir; C to 2 Ir (×2)"}, "top": {"eV_against_the_top_on_the_structures_mesh": 0.0, "parting_C5–C7_Å": 2.26, "bonded": "C to 1 Si (×2); C to 1 Ir (×2); C to 2 Ir"}, "after": {"eV_against_the_top_on_the_structures_mesh": -0.24, "parting_C5–C7_Å": 3.02, "bonded": "C to 1 Si (×2); C to 1 Ir (×2); C to 2 Ir"}}, "at_the_top": {"bonds_to_the_slab_Å": {"C1–Si(s)": [1.87], "C3–Ir(s)": [2.12], "C4–Ir(s)": [2.09], "C5–Si(s)": [1.88], "C7–Ir(s)": [1.97, 1.99]}, "own_bonds_Å": {"C1–H2": 1.09, "C1–C3": 1.35, "C3–C4": 1.42, "C4–C5": 1.4, "C5–H6": 1.09, "C7–H8": 1.09}, "bader_charge_e": -1.8, "bader_charges_e": {"C1": -0.67, "H2": 0.06, "C3": -0.21, "C4": -0.15, "C5": -0.69, "H6": 0.05, "C7": -0.28, "H8": 0.09}, "work_function_eV": {"clean": 4.95, "with_it": 4.69}, "d_band_centre_of_the_bonded_atoms_when_clean_eV": -2.11, "largest_move_of_a_slab_atom_Å": 0.51, "wavenumbers_cm-1": "370i 207 256 292 402 409 471 531 538 582 614 681 715 746 800 841 877 1076 1086 1299 1527 3043 3056 3059", "structure_Å": "C1 0.00 0.00 1.68; H2 0.07 0.63 2.58; C3 -1.15 -0.46 1.13; C4 -2.55 -0.30 1.03; C5 -3.68 -0.87 1.62; H6 -3.73 -1.18 2.67; C7 -3.78 -3.02 0.92; H8 -3.96 -3.26 1.97; Si(s) 1.13 -0.19 0.21; Ir(s) -0.99 -1.41 -0.75; Ir(s) -2.94 0.53 -0.85; Si(s) -4.92 -0.54 0.24; Ir(s) -2.51 -3.86 -0.33; Ir(s) -5.08 -2.98 -0.58"}}, "run_times": ["a search for a fragment's poses with the learned potential PET-MAD (104 atoms): 774 s on 16 vCPUs (Intel Xeon).", "a search for a step's saddles with the learned potential PET-MAD (104 atoms): 1,358 s on 16 vCPUs (AMD EPYC).", "rev-vdW-DF2 search for a saddle and its ends in our DFT code, with the learned potential PET-MAD choosing the steps, 2 runs (104 atoms): 495 to 2,231 s each on 16 vCPUs (AMD EPYC, Intel Xeon).", "rev-vdW-DF2 relaxation of a slab in our DFT code (96 atoms): 55 s on 16 vCPUs (AMD EPYC).", "rev-vdW-DF2 single point on a slab in our DFT code, with a search for lower electronic states, 3 runs (96 to 104 atoms): 24 to 258 s each on 16 vCPUs (AMD EPYC).", "r²SCAN+rVV10 single point on a slab in our DFT code, with a search for lower electronic states, 2 runs (96 to 104 atoms): 126 to 199 s each on 16 vCPUs (AMD EPYC, Intel Xeon).", "optB88-vdW single point on a slab in our DFT code, with a search for lower electronic states, 2 runs (96 to 104 atoms): 24 to 94 s each on 16 vCPUs (AMD EPYC, Intel Xeon).", "RPBE single point on a slab in our DFT code, with a search for lower electronic states, 2 runs (96 to 104 atoms): 22 to 26 s each on 16 vCPUs (AMD EPYC).", "searches for saddles and their ends with a learned potential, and not DFT (104 atoms): 28 s on one shared H100.", "rev-vdW-DF2 force constants of an adsorbate by finite differences in our DFT code, 2 runs (104 atoms): 723 to 960 s each on 16 vCPUs (Intel Xeon)."]}